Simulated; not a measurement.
{"formula": "Pt4SnSb3", "space_group": "Pmm2", "property": "Mössbauer parameters", "of": {"nucleus": "121Sb"}, "method": {"name": "r²SCAN", "program": "dft", "known_error": "In our tests its isomer shifts missed 16 measured ones by 0.5 mm/s on average, and its quadrupole couplings missed 83 measured ones of various elements, three of them Sb's, by 10% in the median."}, "notes": ["The parameters are for atoms at rest. Velocities are for the γ ray of 37.13 keV. The coupling is eQVzz, for the ground level's tabulated quadrupole moment Q of −543 mb (Stone, IAEA, INDC(NDS)-0833, 2021). A site's number counts its element's sites in the structure's order.", "The isomer shift is against InSb, from the density at the nucleus by a straight line that is fitted to the measured shifts of 16 sites. In our tests that line put InSb itself at +0.47 mm/s, and not at zero. How well it ranks similar crystals hasn't been tested.", "Spin–orbit coupling is left out, which can move the gradients at and beside Pt, Sn and Sb. In our tests it moved some heavy elements' by next to nothing, and Bi's in Bi₂Se₃ by over half."], "caution": "Some of these results are doubtful; see the notes after them.", "values": {"sites": {"Sb1": {"isomer_shift_mm_per_s": -0.56, "quadrupole_coupling_mm_per_s": 0.58, "Vzz_1e21_V_per_m2": -1.33, "asymmetry": 0.74, "Vzz_axis": "along c"}, "Sb2": {"isomer_shift_mm_per_s": -0.57, "quadrupole_coupling_mm_per_s": 0.08}, "Sb3": {"isomer_shift_mm_per_s": -0.24, "quadrupole_coupling_mm_per_s": -0.91, "Vzz_1e21_V_per_m2": 2.08, "asymmetry": 0.38, "Vzz_axis": "along b"}}, "mean_isomer_shift_mm_per_s": -0.46}, "structure": {"cell": {"a": 4.167, "b": 5.505, "c": 7.222}, "sites": [["Pt", "2g", 0, 0.2505, 0], ["Pt", "2h", 0.5, 0.2496, 0.4987], ["Sn", "1a", 0, 0, 0.3321], ["Sb", "1b", 0, 0.5, 0.6641], ["Sb", "1c", 0.5, 0, 0.8329], ["Sb", "1d", 0.5, 0.5, 0.1688]], "relaxed_in": "r²SCAN", "starting_structure": "a guess, made by putting other elements into another crystal's structure, and relaxing or resizing it with learned potentials"}, "ground_state": {"method": "r²SCAN", "program": "dft", "energy_above_hull_meV_per_atom": 8, "magnetic_order": "none"}, "notes_on_the_results": {"notes": ["At Sb1, a coarser mesh of k-points changes the quadrupole coupling by 0.10 mm/s.", "At Sb2, a coarser mesh of k-points changes the quadrupole coupling by 0.03 mm/s.", "So its gradient, in 10²¹ V/m², isn't given as a value: Vzz = −0.183 along b and η = 0.29.", "At Sb3, a coarser mesh of k-points changes the quadrupole coupling by 0.08 mm/s.", "By Löwdin's projections, Sb1's valence shell holds 1.74 s and 3.28 p electrons, of which the p orbital along the axis of Vzz holds 1.11 electrons, and the two across it 1.08 each on average; Sb2's valence shell holds 1.74 s and 3.23 p electrons, of which the p orbital along the axis of Vzz holds 1.08 electrons, and the two across it 1.07 each on average; Sb3's valence shell holds 1.71 s and 3.23 p electrons, of which the p orbital along the axis of Vzz holds 1.05 electrons, and the two across it 1.09 each on average. These counts move charge from anions to cations, so they compare only between sites with like neighbours, and to about 0.03 electron. In our tests an imbalance of under 0.2 electron followed the gradient poorly. In a few test crystals an s electron was worth about −19 mm/s of shift, and a p electron +1."]}, "run_times": {"this_property": ["r²SCAN single point with electric field gradients, 2 runs (8 atoms): 20 s (1,134 k-points) and 35 s (2,464 k-points) on 16 vCPUs (AMD EPYC).", "r²SCAN single point (8 atoms, 540 k-points): 59 s on 4 vCPUs (AMD EPYC).", "Together these used 19 vCPU-minutes."]}}